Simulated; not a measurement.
{"formula": "BAs", "crystal": "BAs", "space_group": "F-43m", "property": "how much a point defect lowers the lattice thermal conductivity", "of": {"defect": "O on As's site", "site": "4c (0.25, 0.25, 0.25)", "charge": 0, "unpaired_electrons": 1, "masses_amu": {"O": 16.0, "As": 74.9}, "1e20_per_cm3_as_percent_of_the_atoms": 0.14}, "method": {"programs": "VASP 6.6.1, with our own scripts for the relaxations and force constants", "steps": ["The defect's spin and starting structure were taken from a separate search of ours in VASP, among several structures. By that search's energies in r²SCAN, set against HSE06's band edges, this is its stable charge for Fermi levels from 0.37 to 1.12 eV above the valence-band top, in a gap of 1.83 eV.", "The aim was to relax it in r²SCAN in supercells of 64 and 216 sites, and in HSE06 and PBEsol in 64, and to take its force constants from moving the nearby atoms by ±0.02 Å, for its scattering of phonons. The runs have a cutoff of 420 eV and one k-point, away from Γ, but for r²SCAN's relaxation in the small supercell, which has 4 symmetric ones."], "sites_in_the_supercells": {"small": 64, "large": 216}}, "no_result": "Its force constants in r²SCAN, in the small supercell, leave one distortion unstable, but relaxing along that gained under 1 meV. So either its well is too flat for these force constants to resolve, or the single k-point has softened it, and no harmonic scattering rates can be given.", "structure": {"host": {"cell_in_Å": {"r²SCAN": {"a": 4.787}, "HSE06": {"a": 4.768}, "PBEsol": {"a": 4.778}}, "sites_in_r²SCAN": [["B", "4a", 0.0, 0.0, 0.0], ["As", "4c", 0.25, 0.25, 0.25]], "starting_structure": "a measured one from the Crystallography Open Database"}}, "run_times": ["r²SCAN relaxation in VASP, 2 runs (64 atoms): 474 to 476 s each on 32 vCPUs (AMD EPYC, Intel Xeon).", "r²SCAN relaxation in VASP, 2 runs (64 atoms): 85 to 100 s each on 16 vCPUs (AMD EPYC, Intel Xeon).", "r²SCAN force constants in VASP, 3 runs (64 atoms): 824 to 2,715 s each on 16 vCPUs (AMD EPYC).", "the change in the force constants, and the supercell's stability, 2 runs: 1 to 2 s each on 4 vCPUs (AMD EPYC)."]}